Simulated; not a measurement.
{"formula": "RaAgAmS3", "space_group": "C2/m", "property": "band gap", "method": {"name": "HSE06, without phonons or spin–orbit coupling", "program": "our DFT code", "known_error": "We have no test on such magnets, and in our tests on four magnetic dioxides of actinides HSE06 missed the measured gap by 0.3 eV on average."}, "notes": ["The least direct gap is taken within one spin.", "With americium this gap may depend on the code: in our one test, of its diiodide, VASP's was 0.4 eV narrower than our DFT code's.", "HSE06 with spin–orbit coupling isn't set up here for magnets.", "Spin–orbit coupling, which is left out, splits a partly filled f shell, and may change this gap markedly.", "Coordinates of k are in the reciprocal axes of the conventional cell.", "The remaining notes are on the crystal's structure and ground state.", "Nearly all the compounds of Am and Ra from which the hull is built are copies of like elements' compounds, so a missing competing phase is likelier than usual.", "A partly filled 5f shell has several states in r²SCAN, and a calculation can end in one that is up to 0.1 eV per atom above the lowest, with another gap and another ranking of the magnetic orders. In our tests against measurement, r²SCAN bound trivalent americium too weakly, by about 0.8 eV for each Am atom, and tetravalent by 0.4. So it can make americium divalent where it really isn't.", "The ground state's moments on americium are the spins alone, without the orbital moments that spin–orbit coupling brings. In trivalent americium, the usual kind, the orbital moment cancels the spin, so americium may really have no moment.", "r²SCAN puts the filled 5f levels of americium too high and the empty ones too low, which can close a gap, and then makes its magnetic order unreliable.", "r²SCAN+rVV10 can give a metal moments that are too large, or that the real one lacks, and can choose the wrong order."], "caution": "The crystal's structure or ground state is in some doubt; see the notes after the results.", "structure": {"cell": {"a": 17.689, "b": 4.182, "c": 8.638, "beta": 103.74}, "sites": [["Ag", "4i", 0.0149, 0, 0.7043], ["Ra", "4i", 0.3638, 0, 0.9324], ["Am", "4i", 0.3376, 0, 0.4216], ["S", "2a", 0, 0, 0], ["S", "2d", 0, 0.5, 0.5], ["S", "4i", 0.1748, 0, 0.3693], ["S", "4i", 0.1723, 0, 0.7982]], "relaxed_in": "r²SCAN+rVV10", "starting_structure": "a guess, made by putting other elements into another crystal's structure, with its cell estimated from like compounds, by learned potentials and a fit to DFT's volumes"}, "values": {"band_gap_eV": 1.27, "gap_type": "indirect", "valence_top_at": "Γ", "conduction_bottom_at": "zone-boundary point k = (0.5, 0.5, −0.5)", "least_direct_gap_eV": 1.44, "least_direct_gap_at": "Γ", "band_gap_with_spin_orbit_eV": null}, "ground_state": {"method": "r²SCAN+rVV10", "program": "our DFT code", "energy_above_hull_meV_per_atom": 46, "band_gap_eV": 0.0, "band_gap_with_spin_orbit_eV": 0.0, "magnetic_order": "ferromagnetic", "kind_of_order_is_decided_in_this_method": false}, "notes_on_the_results": {"notes": ["Both edges belong to the majority spin.", "The structure was relaxed as a metal's, since r²SCAN+rVV10 leaves it no gap.", "The remaining notes are on the crystal's structure and ground state.", "The crystal lies 46 meV per atom above another structure of this formula, one built by analogy with a form of BaNdAgS₃, in space group Cmcm.", "The magnetic order is undecided, since the lowest states are too close to rank with confidence."]}, "run_times": {"this_property": ["Our DFT code, HSE06 single point with band energies, 2 runs (12 atoms, 36 k-points, bands at 9 k-points, spin-polarised): 9.2 to 12 min each on 32 vCPUs (Intel Xeon).", "Our DFT code, PBEsol+U single point, 3 runs (12 atoms, 10 k-points, spin-polarised): 25 s to 1.9 min each on 4 vCPUs (Intel Xeon), summing to 3.5 min.", "Our DFT code, PBEsol+U search for the lowest filling of the orbitals (12 atoms, 10 k-points, spin-polarised, light settings): 6.6 min on 4 vCPUs (Intel Xeon).", "Together these used 12 vCPU-hours."]}}